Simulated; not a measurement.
{"formula": "CdSb2", "space_group": "I4_122", "property": "surface energy and band edges", "of": {"face": "(2 1 1)", "terminations": ["half a plane of Cd, with Sb at 1.42 Å beneath it as cut", "half a plane of Cd, with Sb at 0.25 Å beneath it as cut"]}, "method": {"name": "r²SCAN+rVV10 on a slab, with HSE06 for the band edges that are marked so", "program": "dft", "known_error": "We haven't tested such a face's values against measurement."}, "notes": ["The surface stress is rough: in our test on one face of a metal, it went from 0.8 to 1.9 N/m with the mesh and the thickness.", "The cut leaves half of one plane on each side, and a face that ends in a whole plane can have very different values.", "The cut breaks 6.5 Cd–Sb (2.90 Å) and 1.6 Sb–Sb (2.83 Å) bonds per nm², for the two new faces together.", "The slab's two sides differ, so its energy and stress are their means, and any pair of numbers is in the order of the terminations.", "The slab is bare and stoichiometric. A learned potential (PET-OMat) chose its cut and starting positions, from which r²SCAN+rVV10 relaxed it, with its middle held. A reconstruction may have been missed.", "The values leave out spin–orbit coupling."], "caution": "Some of these results are doubtful; see the notes after them.", "structure": {"cell": {"a": 8.652, "c": 5.04}, "sites": [["Cd", "4a", 0, 0, 0], ["Sb", "8f", 0.4569, 0.25, 0.125]], "relaxed_in": "r²SCAN+rVV10", "starting_structure": "a calculated one from the Alexandria database", "slab": {"atoms": 84, "thickness_A": 21.5, "surface_cell": {"a": 9.73, "b": 13.23, "gamma": 72.8}}}, "values": {"mean_surface_energy_J_per_m2": 0.6, "ionisation_energy_eV": null, "electron_affinity_eV": null, "mean_tensile_surface_stress_averaged_over_directions_N_per_m": 0.5, "outer_atoms_move_out_from_slab_middle_A": [{"Cd": -2.6}, {"Cd": -0.99}]}, "ground_state": {"method": "r²SCAN+rVV10", "program": "dft", "energy_above_hull_meV_per_atom": 20, "magnetic_order": "none"}, "notes_on_the_results": {"notes": ["Once relaxed, the slab seems to have an electric field inside, which tilts its levels from one face to the other. So its levels are unreliable, and aren't given as values.", "Relaxing forms new Cd–Cd bonds of 2.88 Å.", "It moves Cd atoms by up to 2.8 Å, so the values are of a face that has rearranged, and may no longer end as it was cut.", "The slab has no gap, because its faces have states of their own or charge passes between them. Moments or a larger reconstruction could open a gap and lower the energy.", "The surface stress isn't converged with thickness: a thinner slab gives 0.1 N/m.", "Another cut of this face gives 0.51 J/m², as the mean of its two sides.", "The remaining notes are on the crystal's structure and ground state.", "In r²SCAN+rVV10, a gap as narrow as this crystal's is often half the real one, or less."]}, "run_times": {"this_property": ["The learned potential PET-OMat, first guess at the structure, which DFT may not use (6 atoms): 10 s on 4 vCPUs (Intel Xeon).", "The learned potential PET-OMat, screening and relaxations of candidate slabs, 3 runs (at most 128 atoms): from 69 s (1 face) to 5.6 min (13 faces) on 16 vCPUs (AMD EPYC), summing to 8.2 min.", "r²SCAN+rVV10 single point, 29 runs: from 8 s (12 atoms, 96 k-points) to 16 min (84 atoms, 30 k-points, cell with vacuum) on 16 vCPUs, summing to 73 min.", "r²SCAN+rVV10 single point, 5 runs: from 34 s (6 atoms, 165 k-points) to 2.8 min (36 atoms, 18 k-points, cell with vacuum) on 4 vCPUs (Intel Xeon), summing to 6.2 min.", "r²SCAN+rVV10 single point (48 atoms, 12 k-points, cell with vacuum): 4 s on one H100 GPU.", "r²SCAN+rVV10 relaxation in a fixed cell, 11 runs (cell with vacuum): from 57 s (42 atoms, 12 k-points, 6 steps) to 24 min (84 atoms, 6 k-points, 16 steps) on 16 vCPUs, summing to 51 min.", "r²SCAN+rVV10 relaxation in a fixed cell, 2 runs (36 atoms, cell with vacuum): 5 s (10 k-points, 5 steps) and 8 s (12 k-points, 10 steps) on one H100 GPU.", "r²SCAN+rVV10 single point with band energies, 5 runs (cell with vacuum): from 91 s (48 atoms, 15 k-points, bands at 17 k-points) to 4.8 min (42 atoms, 15 k-points, bands at 17 k-points) on 16 vCPUs, summing to 17 min.", "r²SCAN+rVV10 single point with band energies (6 atoms, 6×6×6 k-mesh, bands at 1 k-point): 18 s on 4 vCPUs (Intel Xeon).", "HSE06 single point with band energies, 2 runs (6 atoms, 6×6×6 k-mesh): 51 s (bands at 4 k-points) and 67 s (bands at 3 k-points) on 16 vCPUs (AMD EPYC).", "HSE06 single point, 6 runs (cell with vacuum): from 55 s (30 atoms, 6 k-points) to 20 min (60 atoms, 6 k-points) on 16 vCPUs, summing to 39 min.", "Together these used 51 vCPU-hours and 17 s of an H100.", "These runs were for 6 cuts of its faces together."]}}